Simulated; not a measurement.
{"formula": "Ba2Sr3In5Sn", "space_group": "P-6m2", "property": "Mössbauer parameters", "of": {"nucleus": "119Sn"}, "method": {"name": "r²SCAN", "program": "dft", "known_error": "In our tests its isomer shifts missed 27 measured ones by 0.12 mm/s on average, and its splittings were typically a quarter off, and too large for tin(II)."}, "notes": ["The parameters are for atoms at rest. Velocities are for the γ ray of 23.87 keV. The splitting has the sign of eQVzz, for the excited level's tabulated quadrupole moment Q of −132 mb (Stone, IAEA, INDC(NDS)-0833, 2021).", "The isomer shift is against CaSnO₃ or SnO₂, from the density at the nucleus by a straight line that is fitted to the measured shifts of 27 sites. How well it ranks similar crystals hasn't been tested.", "Spin–orbit coupling is left out, which can move the gradients at and beside In and Sn. In our tests it moved some heavy elements' by next to nothing, and Bi's in Bi₂Se₃ by over half."], "values": {"sites": {"Sn": {"isomer_shift_mm_per_s": 1.96, "quadrupole_splitting_mm_per_s": -0.13, "Vzz_1e21_V_per_m2": 1.59, "asymmetry": 0, "Vzz_axis": "along c (towards a neighbouring Sr)"}}}, "structure": {"cell": {"a": 6.21, "c": 11.251}, "sites": [["Ba", "2g", 0, 0, 0.1944], ["Sr", "1c", "1/3", "2/3", 0], ["Sr", "2i", "2/3", "1/3", 0.3241], ["In", "2h", "1/3", "2/3", 0.2958], ["In", "3k", 0.1589, 0.8411, 0.5], ["Sn", "1e", "2/3", "1/3", 0]], "relaxed_in": "r²SCAN", "starting_structure": "a calculated one from the Open Quantum Materials Database"}, "ground_state": {"method": "r²SCAN", "program": "dft", "energy_above_hull_meV_per_atom": 68, "magnetic_order": "none"}, "notes_on_the_results": {"notes": ["By Löwdin's projections, Sn's valence shell holds 1.44 s and 3.21 p electrons, of which the p orbital along the axis of Vzz holds 1.04 electrons, and the two across it 1.09 each on average. These counts move charge from anions to cations, so they compare only between sites with like neighbours, and to about 0.03 electron. In our tests an imbalance of under 0.2 electron followed the gradient poorly. In a few test crystals an s electron was worth about +3.6 mm/s of shift, and a p electron −0.4."]}, "run_times": {"this_property": ["r²SCAN single point with electric field gradients (11 atoms, 600 k-points): 15 s on 16 vCPUs (AMD EPYC).", "r²SCAN single point with electric field gradients (11 atoms, 320 k-points): 27 s on 4 vCPUs (AMD EPYC).", "r²SCAN single point (11 atoms, 320 k-points): 41 s on 4 vCPUs (AMD EPYC).", "Together these used 8.5 vCPU-minutes."]}}